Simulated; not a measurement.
{"formula": "Ba2NbMoN5", "space_group": "Cmc2_1", "property": "Bader charges", "method": {"name": "r²SCAN, with Bader's analysis of the density", "program": "our DFT code", "known_error": "In our tests on over 100 crystals, our DFT code's and VASP's mean charges of an element differed by 0.01 e in the median, and by about 0.3 e at most, in perchlorates, where our DFT code's match a calculation with all the electrons."}, "notes": ["Sites are numbered by element in the order of the structure's list, and are given only where an element's atoms differ by 0.05 e or more.", "A Bader charge is not an oxidation state: in a salt it's usually smaller, and in an alloy it also counts how the atoms share the space.", "Our own script averages the atoms' charges, and gives any maximum of the density on a bond between two like atoms of a non-metal or metalloid to those atoms.", "The remaining notes are on the crystal's structure and ground state.", "The gap in r²SCAN is typically 20 to 30% too narrow, by our tests."], "values": {"mean_charges_e": {"Ba": 1.48, "Nb": 2.26, "Mo": 2.14, "N": -1.47}, "charges_of_unlike_sites_e": {"N1": -1.46, "N2": -1.6, "N3": -1.47, "N4": -1.49, "N5": -1.34}, "mean_basin_volumes_Å3": {"Ba": 23.3, "Nb": 11.4, "Mo": 11.6, "N": 16.3}}, "structure": {"cell": {"a": 3.371, "b": 15.643, "c": 11.441}, "sites": [["Ba", "4a", 0, 0.1156, 0], ["Ba", "4a", 0, 0.1364, 0.3561], ["Nb", "4a", 0, 0.214, 0.6424], ["Mo", "4a", 0, 0.4422, 0.2334], ["N", "4a", 0, 0.0371, 0.6547], ["N", "4a", 0, 0.2929, 0.0401], ["N", "4a", 0, 0.328, 0.279], ["N", "4a", 0, 0.328, 0.6726], ["N", "4a", 0, 0.4979, 0.3671]], "relaxed_in": "r²SCAN", "starting_structure": "a calculated one from the Alexandria database"}, "ground_state": {"method": "r²SCAN", "program": "our DFT code", "energy_above_hull_meV_per_atom": 40, "magnetic_order": "none"}, "run_times": {"this_property": ["Our DFT code, r²SCAN single point with Bader charges (18 atoms, 144 k-points): 41 s on 4 vCPUs (AMD EPYC)."]}}